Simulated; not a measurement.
{"formula": "MgSiP2", "space_group": "I-42d", "property": "relaxed structure and ground state", "method": {"name": "MS2", "program": "VASP 6.6.1", "in_general": "The crystal is relaxed with density functional theory in VASP, a plane-wave PAW code, using MS2, a meta-GGA functional, with spin. DFT starts from a learned potential's guess (PET-MAD or PET-OMat) where that lies near the starting structure, and from the starting structure too where the guess goes far. A few collinear magnetic orders are tried wherever a moment survives, and the relaxation keeps the starting symmetry unless such an order lowers it. All this is at 0 K, for perfectly ordered crystals, without zero-point energy, spin–orbit coupling, a Hubbard U or long-range dispersion forces. VASP gives the energies, forces and stresses, and our own optimiser moves the atoms and the cell, with the stress corrected for the finite cutoff. In our tests, runs on one structure settled in states up to 0.17 eV per atom apart, and volumes were up to 8% too small."}, "values": {"volume_Å3_per_atom": 20.69, "density_g_per_cm3": 2.29, "formation_energy_eV_per_atom": -0.506, "band_gap_eV": 1.72, "least_direct_gap_eV": 1.72, "magnetic_order": "none"}, "structure": {"cell": {"a": 5.701, "c": 10.187}, "sites": [["Mg", "4a", 0, 0, 0], ["Si", "4b", 0, 0, 0.5], ["P", "8d", 0.2929, 0.25, 0.125]], "relaxed_in": "MS2", "starting_structure": "a calculated one from the Open Quantum Materials Database", "before_relaxation": {"space_group": "I-42d", "cell": {"a": 5.737, "c": 10.253}, "sites": [["Mg", "4a", 0, 0, 0], ["Si", "4b", 0, 0, 0.5], ["P", "8d", 0.2911, 0.25, 0.125]]}}, "notes_on_the_results": {"notes": ["Relaxed MgSiP₂: space group I-42d, 8 atoms in the primitive cell, 20.69 Å³ per atom, 2.29 g/cm³", "Neighbours: Mg has 4 P at 2.54 Å [MgP₄ tetrahedron, angles 105 to 120°]. Si has 4 P at 2.25 Å [SiP₄ tetrahedron]. P has 2 Si at 2.25 Å (117° apart) and 2 Mg at 2.54 Å. The shortest Mg–Mg distance is 3.82 Å, Mg–Si 3.82 Å and Si–Si 3.82 Å.", "Formation energy: −0.506 eV per atom, from hcp Mg (space group P6_3/mmc), Si (space group Fd-3m) and black P (space group Cmce; measured enthalpies usually start from red P or else from white P, which lies higher).", "Magnetism: no moments survive from a start with parallel spins.", "Band gap (MS2): 1.72 eV, direct, at Γ."]}, "run_times": {"this_calculation": ["VASP, MS2 single point, 2 runs (8 atoms): 61 s (32 k-points, spin-polarised, light settings) and 81 s (147 k-points) on 4 vCPUs (AMD EPYC).", "The learned potential PET-OMat, finite-difference Hessian to precondition DFT's relaxation (8 atoms): 11 s on 4 vCPUs (AMD EPYC).", "VASP, MS2 relaxation (8 atoms, 32 k-points, 3 steps): 2.0 min on 4 vCPUs (AMD EPYC).", "VASP, MS2 single point with band energies (8 atoms, 75 k-points, bands at 53 k-points): 2.8 min on 4 vCPUs (Intel Xeon).", "Together these used 29 vCPU-minutes."]}}